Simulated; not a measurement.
{"formula": "Ag3Sn2Si3P6", "space_group": "I-43m", "property": "point defect", "of": {"defect": "Sn vacancy"}, "method": {"name": "r²SCAN supercell at one k-point, searched from several starting structures in PBEsol, corrected for its size, and set against HSE06's band edges", "program": "VASP 6.6.1, with our DFT code for the band edges and the permittivity, and pydefect 0.10.1 for the correction", "known_error": "This sort of defect wasn't checked systematically, but donors' levels deeper than 0.1 eV were 0.4 eV from measured ones on average, and anion vacancies' 0.6 eV; formation energies were 0.5 eV off for Schottky and Frenkel pairs, nearly all in halides, and a like calculation of neutral oxygen vacancies was 0.8 eV off."}, "notes": ["Two or more of the vacancy's holes can bond the anions around it in many ways, and the search began from few of those. In our tests on cations' vacancies a wider one lowered some states by over 1 eV, and changed the stable charges of 25 of 38, mostly by adding a positive one low in the gap. So at the charges that hold that many holes the energy may be too high, and a stable charge or a level may be missing or wrong."], "caution": "Some of these results are doubtful; see the notes after them.", "values": {"host_band_gap_eV": 0.51, "stable_charges": [0, -1, -2], "further_charges_may_be_stable": true, "transition_levels": [{"charges": "0/-1", "above_valence_band_eV": 0.02, "below_conduction_band_eV": 0.49, "kind": "shallow acceptor"}, {"charges": "-1/-2", "above_valence_band_eV": 0.1, "below_conduction_band_eV": 0.42, "kind": "shallow acceptor"}], "formation_energy_with_fermi_level_at_valence_band_top_eV": {"0": 0.57, "-1": 0.59, "-2": 0.69}, "formation_energy_with_fermi_level_in_mid_gap_eV": 0.18, "growth_for_these_energies": {"favours_the_defect": "most", "chemical_potentials_from_elements_at_0_K_eV": {"Sn": -0.38}, "in_equilibrium_with": ["solid AgSi₂P₃ from our own calculations", "solid Ag₂SiP₂ from the Materials Project", "solid Ag₃SnP₇ from the Materials Project"]}, "opposite_growth": {"chemical_potentials_from_elements_at_0_K_eV": {"Sn": 0.0}, "in_equilibrium_with": ["elemental Sn"], "adds_to_formation_energy_eV": 0.38}}, "structure": {"cell": {"a": 10.407}, "sites": [["Ag", "12e", 0.1966, 0, 0], ["Sn", "8c", 0.2053, 0.2053, 0.2053], ["Si", "12d", 0.25, 0.5, 0], ["P", "24g", 0.1257, 0.1257, 0.6266]], "relaxed_in": "r²SCAN", "starting_structure": "a measured one from the Crystallography Open Database"}, "ground_state": {"method": "r²SCAN", "program": "our DFT code", "energy_above_hull_meV_per_atom": 0, "magnetic_order": "none"}, "notes_on_the_results": {"notes": ["Charges from +2 to −2 were calculated, in a supercell of 56 atoms whose images lie 10.4 Å apart. There, at one mean-value k-point, away from Γ, VASP relaxed nine defect structures with PBEsol, and then, with r²SCAN, the best at each charge that the defect held. A relaxation stops, often at its first step in the second functional, once it is predicted to gain under 4 meV more in the first or 8 meV in the second, and that gain is counted. One that runs out of steps may have up to 50 meV left. The size correction (after Kumagai and Oba) uses a static permittivity of 19.6, from our DFT code's perturbation theory with r²SCAN. That functional gives this crystal a direct gap of only 0.40 eV, so the permittivity is a rough one, from a coarse k-mesh that avoids the points of high symmetry.", "Aligned by the mean electrostatic potential, HSE06's valence-band top lies 0.08 eV below r²SCAN's, and its conduction-band bottom 0.06 eV above r²SCAN's, whose gap is 0.36 eV with the supercell's settings. These values leave out spin–orbit coupling, which hardly changes the ground state's gap. Unless it is said below, a deep level stays put while those edges move, so its depth changes by that edge's shift.", "The level (0/−1) is shallow: no deeper state of its hole was found by a search that began in PBEsol, and a hydrogen-like model with a calculated band mass of 0.67 free-electron masses binds it by roughly 0.024 eV. The level (−1/−2) is shallow: no deeper state of its hole was found by a search that began in PBEsol, and a hydrogen-like model with a calculated band mass of 0.67 free-electron masses binds it by roughly 0.095 eV.", "At a charge of −2, its 3 nearest P (at first 2.62 Å away) move about 0.15 Å inwards, and its 3 nearest Ag (at first 3.02 Å away) move by under 0.05 Å on average.", "With the Fermi level less than 0.17 eV below the conduction-band bottom its energy is below zero, so it would form until it had pushed the Fermi level back.", "The remaining notes are on the crystal's structure and ground state.", "In r²SCAN, a gap as narrow as this crystal's is often half the real one, or less."]}, "run_times": {"this_property": ["Our DFT code, r²SCAN single point (28 atoms, 3×3×3 k-mesh): 10 s on 4 vCPUs (Intel Xeon 6975P-C).", "Our DFT code, HSE06 single point with band energies (28 atoms, 3×3×3 k-mesh, bands at 2 k-points): 2.4 min on 16 vCPUs (AMD EPYC).", "Our DFT code, r²SCAN single point with band energies (28 atoms, 32 k-points, bands at 4 k-points): 20 s on 4 vCPUs (AMD EPYC 9R45).", "Our DFT code, r²SCAN DFPT permittivity and Born charges with their ground state (28 atoms, 3×3×3 k-mesh): 5.4 min on 16 vCPUs (AMD EPYC).", "Our DFT code, r²SCAN DFPT Γ-point phonons with their ground state (28 atoms, 3×3×3 k-mesh): 3.0 min on one H100 GPU.", "pydefect, finite-size charge corrections, 8 runs: 2 to 4 s each on 4 vCPUs, summing to 21 s.", "Its runs, timed or not, include those on the perfect crystal, and any on an element, but not those behind its hull of competing phases."]}}